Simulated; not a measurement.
{"formula": "CaPt3Sn2", "space_group": "P6/mmm", "property": "relaxed structure and formation energy", "method": {"name": "r²SCAN", "program": "our DFT code", "known_error": "On alloys and other crystals with few anions or none in our tests, it missed measured formation enthalpies by 0.05 eV per atom and volumes by 1.5% on average. Its competing phases and elements may have used any of our builds. Put on one zero, their energies agreed within 0.13 meV per atom in nine of ten, but about one magnetic run in fifty ended in another state."}, "notes": ["A learned potential took the relaxation's first steps, and DFT finished it. No distortion of lower symmetry was looked for, except any that an order of spins or orbitals brings, so the crystal may be unstable against one.", "The values with spin–orbit coupling rest on a further run, with no atom moved. All the others leave it out. In our tests on six compounds, our DFT code and VASP differed by 0.01 eV per atom on average in the coupling's effect on the formation energy.", "The hull is built from a list of measured and predicted phases of these elements, in the same method. Most of those were relaxed by a learned potential and then loosely by DFT, which in a few left the potential's cell as it was.", "In our tests the cohesive energies of 22 transition metals missed by 0.4 eV per atom on average, and a compound carries its elements' errors in proportion.", "The states at the Fermi level are averaged over about 0.1 eV.", "The formation energy is relative to fcc Ca, fcc Pt and grey Sn.", "Our list of phases has no other structure of this formula, so none was compared.", "r²SCAN puts grey tin, the reference for Sn, about 0.1 eV per atom too far below white tin, the metal (against the real difference in Mehl et al., arXiv:2010.07168). So a metal's formation energy can be about 0.1 eV too high for each Sn atom, as our fit to measured intermetallics also finds, with a wide scatter. That changes its energy above the hull only where elemental Sn is a competing phase."], "structure": {"cell": {"a": 5.77, "c": 4.264}, "sites": [["Ca", "1a", 0, 0, 0], ["Pt", "3g", 0.5, 0, 0.5], ["Sn", "2c", "1/3", "2/3", 0]], "relaxed_in": "r²SCAN", "before_relaxation": {"source": "a calculated one from the Alexandria database", "space_group": "P6/mmm", "cell": {"a": 5.842, "c": 4.277}, "sites": [["Ca", "1a", 0, 0, 0], ["Pt", "3g", 0.5, 0, 0.5], ["Sn", "2c", "1/3", "2/3", 0]]}}, "values": {"formation_energy_eV_per_atom": -0.641, "energy_above_hull_meV_per_atom": 169, "cohesive_energy_eV_per_atom": 4.91, "band_gap_eV": 0.0, "states_at_fermi_level_per_eV_per_atom": 0.61, "unenhanced_sommerfeld_coefficient_mJ_per_K2_per_mol_of_atoms": 1.44, "density_g_per_cm3": 11.65, "volume_Å3_per_atom": 20.49, "magnetic_order": "none", "formation_energy_with_spin_orbit_eV_per_atom": -0.604, "band_gap_with_spin_orbit_eV": 0.0, "states_at_fermi_level_with_spin_orbit_per_eV_per_atom": 0.62, "dimensions_of_bonding": 3, "is_polar": false, "nearest_neighbours_Å": {"Pt–Sn": 2.71, "Ca–Sn": 3.33}, "neighbours": {"Ca": "6 Sn at 3.33 Å, 12 Pt at 3.59 Å and 2 Ca at 4.26 Å", "Pt": "4 Sn at 2.71 Å, 4 Pt at 2.88 Å and 4 Ca at 3.59 Å", "Sn": "6 Pt at 2.71 Å, 3 Ca at 3.33 Å and 3 Sn at 3.33 Å"}, "lowest_mixture_of_other_formulas": [{"formula": "PtSn", "space_group": "P6_3/mmc", "share_of_atoms": 0.5, "formation_energy_eV_per_atom": -0.607, "structure_is_from": "the Materials Project"}, {"formula": "CaPt2", "space_group": "Fd-3m", "share_of_atoms": 0.25, "formation_energy_eV_per_atom": -1.024, "structure_is_from": "the Materials Project"}, {"formula": "CaPtSn", "space_group": "Pnma", "share_of_atoms": 0.25, "formation_energy_eV_per_atom": -1.0, "structure_is_from": "the Materials Project"}], "energy_above_that_mixture_meV_per_atom": 169}, "notes_on_the_results": {"notes": ["No lower state came from starting with parallel spins."]}, "run_times": {"relaxation_and_ground_state": ["The learned potential PET-MAD, first guess at the structure, which DFT may not use (6 atoms): 13 s on 4 vCPUs (Intel Xeon).", "Our DFT code, r²SCAN single point, 5 runs (6 atoms): from 8 s (96 k-points, spin-polarised) to 17 s (972 k-points) on 4 vCPUs (Intel Xeon), summing to 56 s.", "Our DFT code, r²SCAN relaxation (6 atoms, 441 k-points, 5 steps): 19 s on 4 vCPUs (Intel Xeon).", "Our DFT code, r²SCAN single point with band energies (6 atoms, 441 k-points, bands at 171 k-points): 17 s on 4 vCPUs (Intel Xeon).", "Our DFT code, r²SCAN single point with density of states (6 atoms, 175 k-points, 1,400-point k-mesh for the density of states): 9 s on 4 vCPUs (Intel Xeon).", "Our DFT code, r²SCAN+SOC single point with density of states (6 atoms, 175 k-points, 1,400-point k-mesh for the density of states): 16 s on 16 vCPUs (Intel Xeon).", "Together these used 12 vCPU-minutes."]}}